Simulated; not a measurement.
{"formula": "TiRh6Al5", "space_group": "Cmmm", "property": "electric field gradients and quadrupole couplings", "method": {"name": "r²SCAN", "program": "dft", "known_error": "In our tests on 74 crystals, 83 quadrupole couplings of various elements lay typically 10% from the measured ones, and within 25% four times in five, though small ones can be far off."}, "notes": ["The gradients are for atoms at rest. Vzz is the tensor's principal value of largest size. A coupling is the size of eQVzz/h, for the isotope's tabulated quadrupole moment Q (Stone, IAEA, INDC(NDS)-0833, 2021). A site's number counts its element's sites in the structure's order."], "caution": "Some of these results are doubtful; see the notes after them.", "structure": {"cell": {"a": 4.227, "b": 12.672, "c": 6.041}, "sites": [["Ti", "2a", 0, 0, 0], ["Rh", "4l", 0, 0.5, 0.252], ["Rh", "8n", 0, 0.1671, 0.2521], ["Al", "2d", 0, 0, 0.5], ["Al", "4i", 0, 0.3322, 0], ["Al", "4j", 0, 0.3341, 0.5]], "relaxed_in": "r²SCAN", "starting_structure": "a calculated one from the Alexandria database"}, "values": {"sites": {"Ti": {"Vzz_1e21_V_per_m2": 0.27, "asymmetry": 0.67, "isotope": "49Ti", "quadrupole_coupling_size_MHz": 1.64, "highest_NQR_line_MHz": 0.334}, "Rh1": {"Vzz_1e21_V_per_m2": 2.38, "asymmetry": 0.73}, "Rh2": {"Vzz_1e21_V_per_m2": 2.58, "asymmetry": 0.14}, "Al1": {"Vzz_1e21_V_per_m2": -0.68, "asymmetry": 0.01, "Vzz_axis": "along c", "isotope": "27Al", "quadrupole_coupling_size_MHz": 2.42, "highest_NQR_line_MHz": 0.727}, "Al2": {"Vzz_1e21_V_per_m2": 0.29, "asymmetry": 0.01, "Vzz_axis": "along c", "isotope": "27Al", "quadrupole_coupling_size_MHz": 1.03, "highest_NQR_line_MHz": 0.309}, "Al3": {"Vzz_1e21_V_per_m2": -0.09, "asymmetry": 0.26, "Vzz_axis": "along c", "isotope": "27Al", "quadrupole_coupling_size_MHz": 0.309, "highest_NQR_line_MHz": 0.092}}}, "ground_state": {"method": "r²SCAN", "program": "dft", "energy_above_hull_meV_per_atom": 10, "magnetic_order": "none"}, "notes_on_the_results": {"notes": ["By Löwdin's projections, Al1's p orbital along the axis of Vzz holds 0.82 electrons, and the two across it 0.72 each on average; Al2's p orbital along the axis of Vzz holds 0.73 electrons, and the two across it 0.77 each on average; Al3's p orbital along the axis of Vzz holds 0.74 electrons, and the two across it 0.74 each on average. These counts move charge from anions to cations, so they compare only between sites with like neighbours, and to about 0.03 electron. In our tests an imbalance of under 0.2 electron followed the gradient poorly.", "At Ti, Rh1 and Rh2, a coarser mesh of k-points may change the gradient by up to a quarter, or by 0.04 × 10²¹ V/m² where it is small."]}, "run_times": {"this_property": ["r²SCAN single point with electric field gradients (12 atoms, 1,152 k-points): 13 s on 16 vCPUs (AMD EPYC).", "r²SCAN single point with electric field gradients (12 atoms, 540 k-points): 21 s on 4 vCPUs (AMD EPYC).", "r²SCAN single point (12 atoms, 540 k-points): 29 s on 4 vCPUs (AMD EPYC).", "Together these used 6.8 vCPU-minutes."]}}